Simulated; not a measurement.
{"formula": "Ba4Co3NbO12", "space_group": "P1", "property": "refractive index and optical absorption", "method": {"name": "r²SCAN+U by independent particles, moved to HSE06's gap, without excitons, local fields, phonons or spin–orbit coupling", "program": "dft", "known_error": "We have no test on magnets, and in our tests on 54 other crystals with direct gaps over 1.2 eV, it missed the refractive index measured below the gap by 3% on average."}, "notes": ["In a magnet one shift for all transitions is crude, and those within an ion's own shell, which colour many such crystals, are missing.", "The onsets share the error of HSE06's gap. In our tests on 44 magnetic insulators of 3d metals, HSE06 missed the measured gap, mostly an edge of absorption, by 0.7 eV on average, and was usually too wide.", "The remaining notes are on the crystal's structure and ground state.", "In our tests on oxides, the gap in r²SCAN with a U missed measured ones by 0.5 eV on average, and was about as often too wide as too narrow.", "r²SCAN+U can choose the wrong magnetic order, or give one to a crystal that really has none.", "With a U, an order of the d orbitals can distort a crystal far more than it really does."], "structure": {"cell": {"a": 5.66, "b": 5.664, "c": 9.822, "alpha": 73.47, "beta": 89.92, "gamma": 60.08}, "sites": [["Ba", "1a", 0, 0, 0], ["Ba", "1a", 0.1548, 0.6912, 0.4669], ["Ba", "1a", 0.5828, 0.8343, 0.7511], ["Ba", "1a", 0.7429, 0.517, 0.2251], ["Co", "1a", 0.2805, 0.4366, 0.847], ["Co", "1a", 0.3731, 0.2558, 0.1128], ["Co", "1a", 0.461, 0.0816, 0.377], ["Nb", "1a", 0.8696, 0.261, 0.6086], ["O", "1a", 0.0349, 0.4954, 0.9772], ["O", "1a", 0.0762, 0.8477, 0.734], ["O", "1a", 0.0808, 0.3484, 0.7368], ["O", "1a", 0.1596, 0.1786, 0.4912], ["O", "1a", 0.2703, 0.0256, 0.2412], ["O", "1a", 0.2714, 0.4618, 0.2393], ["O", "1a", 0.4698, 0.4933, 0.9791], ["O", "1a", 0.472, 0.0557, 0.9826], ["O", "1a", 0.5708, 0.3488, 0.7377], ["O", "1a", 0.6618, 0.1775, 0.4924], ["O", "1a", 0.6634, 0.673, 0.4939], ["O", "1a", 0.7105, 0.0233, 0.2427]], "relaxed_in": "r²SCAN+U (U = 2.3 eV on Co)", "starting_structure": "a guess, made by putting other elements into another crystal's structure, and relaxing or resizing it with learned potentials"}, "values": {"refractive_index_at_long_wavelengths": 2.35, "electronic_permittivity": 5.54, "refractive_index_at_589_nm": 2.52, "refractive_index_at_589_nm_by_polarisation": {"at 48° from b": 2.44, "at 16° from a": 2.47, "at 5° from c": 2.63}, "birefringence_at_long_wavelengths": 0.132, "birefringence_at_589_nm": 0.189, "abbe_number": null, "onset_of_direct_absorption_at_1_per_μm_eV": 2.53, "onset_above_band_gap_eV": 0.02, "onset_of_direct_absorption_at_10_per_μm_eV": 3.18, "direct_absorption_at_589_nm_per_μm": 0, "efficiency_of_an_ideal_solar_cell_0.5_μm_thick_by_direct_absorption_percent": 10.7}, "ground_state": {"method": "r²SCAN+U", "program": "dft", "energy_above_hull_meV_per_atom": 0, "magnetic_order": "antiferromagnetic"}, "notes_on_the_results": {"notes": ["Every transition is moved up by 1.17 eV, which makes the least direct gap 2.51 eV, as in HSE06. That is also its band gap.", "The transition across r²SCAN+U's least direct gap is weak: its Kane energy 2|p|²/m is 0.02 eV, as a mean over polarisations. The first transition at that point whose mean Kane energy is 1 eV or more lies 3.05 eV higher.", "Some polarisation reaches 1 per μm at 2.51 eV, and at 2.76 eV all of them do, a spread of 0.25 eV. The first polarisation lies along c and the last at 33° from a, 79° apart. In between, the strongest absorption falls back to 1.8 per μm, at 2.63 eV.", "Up to 10 eV, the mean ε₂, smoothed, has peaks of 5.0 at 4.6 eV and 7.3 at 6.3 eV.", "The mean index rises by 0.1964 from 656 to 486 nm, for an Abbe number of 7.7, which doesn't count, since the crystal absorbs at or near those wavelengths.", "Sunlight (AM1.5G) offers 6.0 mA/cm² above the band gap of 2.51 eV, of which a film 500 nm thick on a mirror, with no reflection at its front, absorbs 5.2. With only the radiative loss of a perfect absorber with that gap, a film's efficiency would be 10.7%.", "The remaining notes are on the crystal's structure and ground state.", "The crystal's structure is within 0.1 Å of space group R3m.", "The crystal's relaxation began in space group R-3m with 20 atoms in the primitive cell, and didn't keep that symmetry."]}, "run_times": {"this_property": ["HSE06 single point with band energies, 2 runs (40 atoms, 16 k-points, bands at 6 k-points, spin-polarised): 39 to 44 min each on 32 vCPUs (AMD EPYC).", "PBEsol+U single point, 2 runs (40 atoms, 6 k-points, spin-polarised): 27 to 47 s each on 4 vCPUs (AMD EPYC).", "PBEsol+U search for the lowest filling of the orbitals (40 atoms, 6 k-points, spin-polarised, light settings): 14 min on 4 vCPUs (AMD EPYC).", "r²SCAN+U single point with independent-particle optics, 2 runs (40 atoms, 84 k-points, spin-polarised): 25 min (1 k-point for the optics, 131 empty bands) and 1.7 h (194 empty bands) on 16 vCPUs (AMD EPYC).", "Together these used 79 vCPU-hours."]}}